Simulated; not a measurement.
{"formula": "PrCd3P3", "space_group": "P6_3/mmc", "property": "electric field gradients and quadrupole couplings", "method": {"name": "r²SCAN", "program": "our DFT code", "known_error": "In our tests on 74 crystals, 83 quadrupole couplings of various elements lay typically 10% from the measured ones, and within 25% four times in five, though small ones can be far off."}, "notes": ["The gradients are for atoms at rest. Vzz is the tensor's principal value of largest size. A site's number counts its element's sites in the structure's order.", "The remaining notes are on the crystal's structure and ground state.", "Pr is calculated as trivalent, with its 4f electrons held in the core, so their moment and levels are left out. Its PAW file is pslibrary's, regenerated with an added f projector that was set by agreement with VASP."], "values": {"sites": {"Pr": {"Vzz_1e21_V_per_m2": null}, "Cd1": {"Vzz_1e21_V_per_m2": 28.3, "asymmetry": 0.0, "Vzz_axis": "along c"}, "Cd2": {"Vzz_1e21_V_per_m2": -2.66, "asymmetry": 0.0, "Vzz_axis": "along c (towards a neighbouring P)"}, "P1": {"Vzz_1e21_V_per_m2": 3.5, "asymmetry": 0.0}, "P2": {"Vzz_1e21_V_per_m2": -2.32, "asymmetry": 0.0}}}, "structure": {"cell": {"a": 4.294, "c": 21.169}, "sites": [["Pr", "2a", 0, 0, 0], ["Cd", "2c", "1/3", "2/3", 0.25], ["Cd", "4f", "1/3", "2/3", 0.6274], ["P", "2d", "1/3", "2/3", 0.75], ["P", "4f", "1/3", "2/3", 0.0792]], "relaxed_in": "r²SCAN", "starting_structure": "a measured one from the Crystallography Open Database"}, "ground_state": {"method": "r²SCAN", "program": "our DFT code", "energy_above_hull_meV_per_atom": 0, "magnetic_order_without_4f_moments": "none"}, "notes_on_the_results": {"notes": ["In 10²¹ V/m², Vzz comes out as +4.36 (asymmetry 0.00) at Pr. That isn't given as a value, since the 4f electrons are frozen as a round shell, which leaves out their own gradient.", "The remaining notes are on the crystal's structure and ground state.", "At its size, the gap in r²SCAN is typically 20 to 40% too narrow, by our tests, and can be under half the real one."]}, "run_times": {"this_property": ["Our DFT code, r²SCAN single point with electric field gradients (14 atoms, 162 k-points): 20 s on 4 vCPUs (AMD EPYC)."]}}